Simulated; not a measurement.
{"formula": "LuCl3", "space_group": "C2/m", "property": "refractive index and optical absorption", "method": {"name": "r²SCAN+rVV10 by independent particles, moved to HSE06's gap, without excitons, local fields, phonons or spin–orbit coupling", "program": "dft", "known_error": "In our tests on 54 crystals with direct gaps over 1.2 eV, it missed the refractive index measured below the gap by 3% on average, while Abbe numbers were about a quarter too high, and absorption near the edge was often only half the measured."}, "notes": ["Local fields would lower the index and the absorption most for light polarised perpendicular to its layers. In our tests on four layered semiconductors, that index less the one within the layers was 0.2 to 0.6 too high, so a large birefringence may be half the real one, and a small one many times too small or of the wrong sign.", "The onsets rest on HSE06's gap, which is too narrow in such halides, and leave out excitons, which lower a real edge and so take back part of that error. In our tests on five, that gap lay from 1.5 eV under the measured edge of absorption to 0.3 above it.", "Coordinates of k are in the reciprocal axes of the conventional cell.", "The remaining notes are on the crystal's structure and ground state.", "The gap of a halide in r²SCAN+rVV10 is typically 25 to 35% too narrow, by our tests."], "values": {"refractive_index_at_long_wavelengths": 1.76, "electronic_permittivity": 3.09, "refractive_index_at_589_nm": 1.79, "refractive_index_at_589_nm_by_polarisation": {"perpendicular to the ab plane": 1.77, "along a": 1.79, "along b": 1.8}, "birefringence_at_long_wavelengths": 0.027, "birefringence_at_589_nm": 0.03, "abbe_number": 42, "onset_of_direct_absorption_at_1_per_μm_eV": 6.56, "onset_above_band_gap_eV": 0.4, "onset_of_direct_absorption_at_10_per_μm_eV": 6.78, "direct_absorption_at_589_nm_per_μm": 0, "efficiency_of_an_ideal_solar_cell_0.5_μm_thick_by_direct_absorption_percent": 0.0}, "structure": {"cell": {"a": 6.645, "b": 11.477, "c": 6.317, "beta": 110.34}, "sites": [["Lu", "4g", 0, 0.1664, 0], ["Cl", "4i", 0.2217, 0, 0.2489], ["Cl", "8j", 0.2422, 0.1775, 0.7571]], "relaxed_in": "r²SCAN+rVV10", "starting_structure": "a calculated one from the Alexandria database"}, "ground_state": {"method": "r²SCAN+rVV10", "program": "dft", "energy_above_hull_meV_per_atom": 0, "magnetic_order": "none"}, "notes_on_the_results": {"notes": ["Every transition is moved up by 0.97 eV, which makes the least direct gap 6.26 eV, as in HSE06. The band gap in HSE06 is 6.16 eV, and without phonons nothing is absorbed between the two.", "The transition across r²SCAN+rVV10's least direct gap, at the zone-boundary point k = (0, 1, 0), is forbidden or nearly so: its Kane energy 2|p|²/m is under 0.01 eV. The first transition at that point whose mean Kane energy is 1 eV or more lies 0.58 eV higher.", "Direct absorption that is under 1 per μm, but can still matter in a thick piece, begins at the least direct gap of 6.26 eV.", "Some polarisation reaches 1 per μm at 6.51 eV, and at 6.59 eV all of them do, a spread of 0.08 eV. The first polarisation lies at 20° from c and the last at 44° from a, 86° apart.", "Up to 13 eV, the mean ε₂, smoothed by 0.1 eV, has peaks of 5.6 at 7.2 eV, 3.2 at 8.1 eV, 5.4 at 9.9 eV and 4.2 at 11.6 eV."]}, "run_times": {"this_property": ["HSE06 single point with band energies (8 atoms, 3×3×3 k-mesh, bands at 7 k-points): 10 s on 16 vCPUs (Intel Xeon).", "r²SCAN+rVV10 single point with independent-particle optics (8 atoms, 80 k-points, 97 bands, k·p interpolation between the k-points): 56 s on 4 vCPUs (Intel Xeon).", "r²SCAN+rVV10 single point with independent-particle optics (8 atoms, 80 k-points, 1 k-point for the optics, 33 empty bands): 35 s on 4 vCPUs (Intel Xeon).", "Together these used 8.7 vCPU-minutes."]}}